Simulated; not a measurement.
{"formula": "MgMn2AlGe2", "space_group": "P4mm", "property": "plasma frequency and Fermi velocity", "method": {"name": "r²SCAN", "program": "The DFT code and BoltzTraP2 26.3.1", "known_error": "In our tests on 28 metals, its plasma frequencies missed the measured ones by 13% in the median and were mostly too high, most of all in the magnets Fe and FeSn, at 1.7 and 2.6 times the measured."}, "notes": ["BoltzTraP2 interpolated the bands from 340 irreducible k-points. The sums over the Fermi surface are at 300 K, without spin–orbit coupling. The plasma frequency is Drude's, unscreened. All electrons are taken to have one mean free path λ, which isn't calculated. Correlations that make electrons heavier are left out.", "These are the figures of the magnetic order that is given, and can change much with that order.", "The remaining notes are on the crystal's structure and ground state.", "r²SCAN can give a metal moments that are too large, or that the real one lacks, and can choose the wrong order.", "r²SCAN's large moments on Mn made several metals' volumes over 5% too large in our tests."], "structure": {"cell": {"a": 3.994, "c": 6.269}, "sites": [["Mg", "1a", 0, 0, 0], ["Mn", "2c", 0.5, 0, 0.3301], ["Al", "1b", 0.5, 0.5, 0.6461], ["Ge", "1a", 0, 0, 0.5843], ["Ge", "1b", 0.5, 0.5, 0.0661]], "relaxed_in": "r²SCAN", "starting_structure": "a calculated one from the Open Quantum Materials Database"}, "values": {"plasma_frequency_eV": 3.43, "rms_fermi_velocity_1e5_m_per_s": 4.6, "resistivity_times_mean_free_path_1e-16_ohm_m2": 20.4, "lowest_plasma_frequency_eV": 2.36, "highest_plasma_frequency_eV": 3.86, "resistivity_times_mean_free_path_along_best_axis_1e-16_ohm_m2": 16.7, "resistivity_times_mean_free_path_along_worst_axis_1e-16_ohm_m2": 36.7}, "ground_state": {"method": "r²SCAN", "program": "dft", "energy_above_hull_meV_per_atom": 59, "magnetic_order": "antiferromagnetic"}, "notes_on_the_results": {"notes": ["The plasma frequency is 3.86 eV in the ab plane and 2.36 along c, with a root mean square of 3.43. On their own k-mesh, these sums have 0.36 states per eV and atom at the Fermi level.", "The resistivity times λ is 16.7 × 10⁻¹⁶ Ω m² in the ab plane and 36.7 along c, with a harmonic mean of 20.4."]}, "run_times": {"this_property": ["r²SCAN single point with band energies, 3 runs (6 atoms, 968 k-points, spin-polarised): from 18 s (bands at 147 k-points) to 22 s (bands at 320 k-points) on 16 vCPUs (AMD EPYC), summing to 59 s.", "BoltzTraP2, band interpolation and Boltzmann transport, 2 runs (6 atoms, 10 bands): 5 s (340 irreducible k-points) and 6 s (147 irreducible k-points) on 4 vCPUs (AMD EPYC).", "Together these used 16 vCPU-minutes."]}}